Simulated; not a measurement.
{"material": "amorphous Hf₅₄Ti₃₃La₁₃ oxide", "family": "amorphous high-κ oxides", "design": {"base": "Hf", "second": "Ti", "second_percent": 33, "third": "La", "third_percent": 13, "fourth": null, "fourth_percent": 0, "nitrogen": 0}, "nominal_atomic_percent": {"Hf": 18.4, "La": 4.43, "O": 65.93, "Ti": 11.24}, "method": "One cell of this glass, which learned potentials quenched from the melt and DFT then relaxed. One cell's values scatter about the glass's. Springs kept the hot anions from pairing. So fast a quench leaves more disorder than a real glass has, and the composition may really crystallise or unmix. VASP then calculated the cells in r²SCAN+rVV10 at one k-point, without spin. A cell counts as relaxed if no force is over 0.15 eV/Å. A learned potential proposes how the ions follow a strain or a field, and directions in which it slides are pinned. That can leave one cell's modulus a fifth too high. The moduli are Voigt's averages, an upper bound. Neighbours are counted within 1.32 times the cation's usual distance to its three nearest anions, and their means are over the cations. The mean bond length averages each kind of bond's median. The formation energy is from the elements' crystals and molecules, whose runs had their own cutoff and k-meshes, with no correction. The electrons' responses are plain r²SCAN's. The spectrum is of independent electrons on a finer mesh, with the empty bands raised by HSE06's shift. Tauc's line is fitted where α is 30,000 to 200,000 per cm, and no gap is given where it ends well below the cells' lowest transitions. The index is at 633 nm, from ε∞ in a finite field, with that spectrum's dispersion.", "check_against_measurements": {"summary": "Against measurements on dense films and bulk glasses of oxides and oxynitrides, this method's mean error, and its root-mean-square error in a change, were: density 1% low and 5% (45 cases); Young's modulus 18% low and 21% (29 cases); index 1% high and 3% (34 cases); dielectric constant κ 3% low and 37% (76 cases); Tauc gap 13% low and 23% (31 cases, and 1 with no value). Over amorphous materials of all sorts, they were 1% high and 2% for 50 bond lengths, and 1% high and 13% for 53 coordination numbers. No formation energy or thermal conductivity was compared.", "properties": {"density": {"bar": "met", "least_change_taken_as_resolved": "12%"}, "Young's modulus": {"bar": "missed, with an error in a change of 21% (23% among films), against a bar of 11% and 64% for predicting no change", "least_change_taken_as_resolved": "26%"}, "refractive index": {"bar": "missed, with an error in a change of 4.1% among films, against a bar of 3.5% and 19% for predicting no change", "least_change_taken_as_resolved": "7%"}, "dielectric constant κ": {"bar": "missed, with an error in a change of 37% (45% among films), against a bar of 15% and 90% for predicting no change", "least_change_taken_as_resolved": "57%"}, "Tauc gap": {"bar": "missed, with an error in a change of 23%, against a bar of 9% and 39% for predicting no change", "least_change_taken_as_resolved": "26%"}, "mean bond length": {"bar": "missed, with an error in a change of 2.7% among films, against a bar of 2% and 22% for predicting no change", "least_change_taken_as_resolved": "4%"}, "mean coordination number": {"bar": "missed, with an error in a change of 13% (15% among films), against a bar of 10% and 69% for predicting no change", "least_change_taken_as_resolved": "17%"}}}, "atoms_in_the_cell": {"Hf": 18, "La": 4, "O": 64, "Ti": 11}, "density_g_per_cm3": 7.442, "youngs_modulus_gpa": 117.405, "mean_coordination": 6.455, "mean_bond_length_angstrom": 2.123, "formation_energy_ev_per_atom": -3.614, "static_dielectric_constant": 23.925, "refractive_index": 2.186, "tauc_gap_ev": 4.474, "bulk_modulus_gpa": 127.028, "shear_modulus_gpa": 43.614, "electronic_dielectric_constant": 4.596, "hse06_gap_between_levels_at_gamma_ev": 4.286, "failures": [], "structure_from_the_learned_potential": {"cubic_cell_side_angstrom": 10.611, "positions_angstrom": {"Hf": [[3.891, 3.369, 5.774], [9.695, 0.928, 5.176], [1.162, 8.907, 5.188], [2.445, 1.766, 0.598], [7.186, 9.233, 4.66], [9.903, 1.287, 1.832], [1.953, 1.297, 4.15], [0.295, 3.921, 6.83], [0.039, 3.572, 10.217], [2.042, 5.781, 9.807], [10.409, 3.976, 3.56], [7.395, 2.961, 4.693], [9.248, 7.027, 10.309], [5.921, 6.685, 9.965], [7.488, 10.235, 0.448], [7.348, 4.095, 8.101], [4.466, 9.713, 9.245], [6.034, 7.778, 2.2]], "La": [[4.674, 6.433, 6.698], [3.784, 4.699, 2.512], [7.433, 3.885, 1.211], [5.255, 1.146, 2.586]], "O": [[2.931, 1.583, 6.115], [4.163, 5.336, 9.856], [9.328, 9.412, 4.82], [7.917, 5.578, 10.087], [5.272, 10.264, 4.844], [8.621, 0.29, 9.556], [1.279, 8.64, 1.72], [4.218, 2.755, 0.957], [9.71, 7.246, 1.663], [4.868, 8.197, 0.463], [9.311, 9.918, 1.496], [0.566, 7.525, 9.602], [9.769, 3.481, 1.48], [3.259, 0.077, 1.374], [6.474, 9.794, 2.422], [9.038, 5.1, 7.367], [3.531, 2.538, 3.801], [5.717, 7.752, 4.466], [3.1, 1.657, 9.2], [2.688, 8.956, 9.968], [2.133, 3.777, 10.502], [3.003, 8.042, 5.653], [0.654, 4.767, 8.647], [2.228, 4.2, 6.519], [5.228, 8.046, 8.533], [0.213, 5.558, 0.382], [1.321, 5.164, 2.91], [2.374, 9.948, 7.816], [7.579, 0.775, 4.856], [9.352, 0.045, 7.075], [0.446, 7.68, 3.774], [1.331, 2.202, 2.36], [8.91, 3.144, 9.244], [0.478, 2.057, 7.961], [2.654, 9.994, 4.032], [6.166, 3.488, 9.813], [6.234, 3.195, 3.076], [7.981, 7.996, 3.178], [0.641, 2.677, 4.916], [0.288, 8.321, 6.933], [6.301, 5.806, 8.179], [7.394, 8.027, 0.37], [4.277, 5.051, 4.746], [8.728, 8.135, 8.674], [9.133, 2.235, 3.561], [10.421, 5.189, 5.264], [7.192, 1.868, 7.728], [7.018, 4.516, 6.01], [5.657, 2.238, 5.588], [8.46, 4.686, 3.871], [2.626, 6.853, 8.13], [7.116, 9.539, 6.677], [5.699, 0.123, 10.402], [0.935, 0.234, 5.792], [2.552, 6.59, 1.043], [8.176, 7.379, 5.886], [7.818, 1.441, 1.333], [4.645, 3.704, 7.703], [5.877, 5.881, 1.46], [0.418, 1.576, 0.079], [0.14, 0.2, 3.393], [4.008, 8.117, 2.75], [9.104, 2.653, 6.239], [4.887, 0.229, 7.631]], "Ti": [[1.599, 8.308, 8.363], [4.101, 8.887, 4.454], [8.595, 5.632, 5.657], [4.4, 3.482, 9.507], [9.672, 8.736, 2.902], [6.176, 0.702, 6.575], [0.901, 6.712, 1.965], [8.968, 1.421, 8.26], [2.962, 8.784, 1.204], [8.882, 8.766, 7.066], [2.092, 1.112, 7.633]]}}, "structure_relaxed_by_dft": {"cubic_cell_side_angstrom": 10.588, "positions_angstrom": {"Hf": [[3.888, 3.347, 5.751], [9.676, 0.931, 5.174], [1.166, 8.878, 5.194], [2.424, 1.769, 0.59], [7.182, 9.23, 4.63], [9.866, 1.283, 1.828], [1.944, 1.283, 4.134], [0.283, 3.909, 6.819], [0.027, 3.577, 10.2], [2.042, 5.765, 9.771], [10.41, 3.95, 3.54], [7.384, 2.962, 4.679], [9.219, 7.012, 10.288], [5.895, 6.686, 9.933], [7.463, 10.198, 0.449], [7.331, 4.087, 8.068], [4.43, 9.715, 9.238], [6.024, 7.754, 2.204]], "La": [[4.689, 6.439, 6.655], [3.797, 4.688, 2.492], [7.417, 3.88, 1.214], [5.25, 1.145, 2.563]], "O": [[2.949, 1.545, 6.081], [4.154, 5.319, 9.823], [9.322, 9.395, 4.805], [7.897, 5.564, 10.063], [5.262, 10.253, 4.831], [8.623, 0.263, 9.548], [1.252, 8.617, 1.73], [4.204, 2.753, 0.941], [9.69, 7.221, 1.667], [4.84, 8.201, 0.464], [9.285, 9.893, 1.501], [0.56, 7.505, 9.598], [9.741, 3.486, 1.479], [3.231, 0.095, 1.407], [6.471, 9.768, 2.414], [9.019, 5.094, 7.341], [3.518, 2.537, 3.784], [5.712, 7.742, 4.46], [3.087, 1.617, 9.185], [2.651, 8.973, 9.967], [2.119, 3.763, 10.468], [2.998, 8.022, 5.65], [0.637, 4.772, 8.629], [2.227, 4.143, 6.537], [5.212, 8.056, 8.522], [0.221, 5.545, 0.387], [1.337, 5.15, 2.901], [2.381, 9.918, 7.789], [7.565, 0.784, 4.834], [9.328, 0.044, 7.063], [0.458, 7.652, 3.781], [1.306, 2.224, 2.364], [8.891, 3.139, 9.216], [0.466, 2.043, 7.933], [2.631, 9.95, 4.024], [6.161, 3.481, 9.782], [6.204, 3.21, 3.066], [7.971, 7.972, 3.174], [0.631, 2.65, 4.92], [0.278, 8.298, 6.933], [6.287, 5.799, 8.161], [7.371, 8.011, 0.376], [4.268, 5.039, 4.741], [8.689, 8.107, 8.659], [9.118, 2.228, 3.553], [10.413, 5.164, 5.243], [7.178, 1.846, 7.721], [7.004, 4.522, 5.99], [5.655, 2.234, 5.57], [8.454, 4.669, 3.845], [2.637, 6.858, 8.123], [7.097, 9.522, 6.648], [5.679, 0.142, 10.393], [0.937, 0.228, 5.791], [2.553, 6.591, 1.025], [8.178, 7.373, 5.869], [7.793, 1.433, 1.332], [4.664, 3.685, 7.671], [5.849, 5.871, 1.454], [0.404, 1.576, 0.081], [0.15, 0.204, 3.386], [4.001, 8.093, 2.75], [9.064, 2.666, 6.225], [4.87, 0.221, 7.614]], "Ti": [[1.589, 8.295, 8.361], [4.094, 8.876, 4.451], [8.588, 5.621, 5.625], [4.403, 3.466, 9.477], [9.674, 8.706, 2.894], [6.161, 0.696, 6.559], [0.907, 6.684, 1.952], [8.95, 1.41, 8.261], [2.946, 8.769, 1.22], [8.866, 8.742, 7.05], [2.076, 1.099, 7.585]]}}, "run_times": ["melt and quench on the learned potential PET-MAD-S 1.6 (with VASP's single points, to correct its pressure), 6 runs (97 to 102 atoms): 6,405 to 11,289 s each on 4 vCPUs (AMD EPYC).", "r²SCAN+rVV10 relaxation in VASP, 6 runs (97 to 102 atoms): 467 to 1,912 s each on 16 vCPUs (AMD EPYC, Intel Xeon).", "r²SCAN response to a field in VASP, 4 runs (97 to 102 atoms): 2,138 to 3,485 s each on 16 vCPUs (AMD EPYC).", "r²SCAN+rVV10 force constants in VASP, 4 runs (97 to 102 atoms): 800 to 1,478 s each on 16 vCPUs (AMD EPYC, Intel Xeon).", "r²SCAN+rVV10 elastic constants in VASP, 6 runs (97 to 102 atoms): 1,364 to 3,909 s each on 16 vCPUs (AMD EPYC, Intel Xeon).", "HSE06 levels in VASP, 4 runs (97 to 102 atoms): 436 to 562 s each on 16 vCPUs (AMD EPYC).", "r²SCAN optical spectrum in VASP, 4 runs (97 to 102 atoms): 836 to 1,193 s each on 16 vCPUs (AMD EPYC, Intel Xeon)."]}